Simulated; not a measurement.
{"formula": "Gd3Si2O8Br", "space_group": "Ima2", "property": "band gap", "method": {"name": "HSE06, without phonons or spin–orbit coupling", "program": "dft", "known_error": "In our tests on crystals other than halides to which it gave 4 to 6 eV, HSE06 missed 14 measured band gaps by 0.4 eV on average, nearly always too narrow, and 28 edges of absorption by as much, either way."}, "notes": ["HSE06 with spin–orbit coupling isn't set up here for magnets.", "Coordinates of k are in the reciprocal axes of the conventional cell.", "The remaining notes are on the crystal's structure and ground state.", "r²SCAN can choose the wrong magnetic order, or give one to a crystal that really has none."], "values": {"band_gap_eV": 5.66, "gap_type": "direct", "valence_top_at": "zone-boundary point k = (0.5, 0.5, 0)", "conduction_bottom_at": "zone-boundary point k = (0.5, 0.5, 0)", "least_direct_gap_eV": 5.66, "band_gap_with_spin_orbit_eV": null}, "structure": {"cell": {"a": 18.159, "b": 6.268, "c": 6.973}, "sites": [["Gd", "4b", 0.25, 0.1299, 0], ["Gd", "8c", 0.0889, 0.6285, 0.2218], ["Si", "8c", 0.0994, 0.1217, 0.2317], ["O", "8c", 0.0318, 0.2107, 0.7204], ["O", "8c", 0.0949, 0.5493, 0.9045], ["O", "8c", 0.1146, 0.5279, 0.5422], ["O", "8c", 0.1747, 0.2273, 0.7419], ["Br", "4b", 0.25, 0.7516, 0.2626]], "relaxed_in": "r²SCAN", "starting_structure": "a calculated one from the Materials Project"}, "ground_state": {"method": "r²SCAN", "program": "dft", "energy_above_hull_meV_per_atom": 0, "band_gap_eV": 3.75, "magnetic_order": "antiferromagnetic"}, "notes_on_the_results": {"notes": ["The valence bands are as high at a point near k = (1, 0.44, 0), to within 0.01 eV."]}, "run_times": {"this_property": ["HSE06 single point with band energies (28 atoms, 15 k-points, bands at 6 k-points, spin-polarised): 2.6 min on 16 vCPUs (AMD EPYC)."]}}